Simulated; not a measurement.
{"formula": "ZnPtRh2O6", "space_group": "Cmmm", "property": "magnetic ground state among collinear orders", "method": {"name": "r²SCAN", "program": "dft", "known_error": "On oxides and halides that come out as metals without a U in our tests, it told rightly whether a magnet has a net moment or is an antiferromagnet in 25 of 44, and gave moments to 32 of 38 that have no magnetic order. Its competing phases and elements may have used one too. Put on one zero, their energies agreed within 0.13 meV per atom in nine of ten, but about one magnetic run in fifty ended in another state."}, "notes": ["The moments are spins alone, and a site's is that within a sphere whose radius is about 0.4 of its atom's shortest bond. That holds only a third to three quarters of a 4d or 5d ion's spin.", "A label such as O1 counts that element's sites, in the structure's order.", "The values with spin–orbit coupling rest on a further run, with no atom moved and the spins started along c. All the others leave it out.", "Without a U, r²SCAN can turn an insulating oxide or halide with moments into a metal.", "The magnetic orders were compared without spin–orbit coupling, which is strong on Rh, and can change which is lowest.", "r²SCAN can give a metal moments that are too large, or that the real one lacks, and can choose the wrong order."], "caution": "Some of these results are doubtful; see the notes after them.", "structure": {"cell": {"a": 7.153, "b": 9.978, "c": 3.093}, "sites": [["Zn", "2a", 0, 0, 0], ["Pt", "2b", 0.5, 0, 0], ["Rh", "4f", 0.25, 0.25, 0.5], ["O", "4j", 0, 0.1482, 0.5], ["O", "8p", 0.1954, 0.3668, 0]], "relaxed_in": "r²SCAN", "starting_structure": "a calculated one, made by putting other elements into a structure from the Materials Project or the Crystallography Open Database and relaxing it with the learned potential PET-OMat"}, "values": {"magnetic_order": "ferromagnetic", "kind_of_order_is_decided_in_this_method": false, "net_moment_μB_per_formula_unit": 1.62, "magnetisation_T": 0.17, "site_moments_μB": {"Pt": 0.15, "Rh": 0.32, "O1": 0.09, "O2": 0.09}, "spin_polarisation_at_fermi_level_percent": -75, "with_spin_orbit": {"sizes_of_spin_moments_μB": {"Rh": 0.29}, "net_spin_moment_μB_per_formula_unit": 1.42}, "without_it_on_the_same_k_points": {"sizes_of_spin_moments_μB": {"Rh": 0.31}, "net_spin_moment_μB_per_formula_unit": 1.49}, "list_of_orders": [{"order": "parallel spins", "energy_meV_per_magnetic_atom": 0}, {"order": "spins opposed in none of the Rh–Rh pairs at 3.58 Å and all at 4.99 Å (no moment on Pt)", "energy_meV_per_magnetic_atom": 4.3}, {"order": "spins opposed in all of the Rh–Rh pairs at 3.58 Å and all at 4.99 Å (no moment on Pt)", "energy_meV_per_magnetic_atom": 12.3}, {"order": "no moments", "energy_meV_per_magnetic_atom": 18.3}]}, "ground_state": {"method": "r²SCAN", "program": "dft", "energy_above_hull_meV_per_atom": 47}, "notes_on_the_results": {"notes": ["By their coarse meshes of k-points, the list's energies can be several meV off.", "The polarisation is averaged over about 0.1 eV, and is negative since it favours the minority spin.", "The magnetic order is undecided, since the lowest states are too close to rank with confidence. One of them has opposed spins and no net moment, and the values are for another.", "This is the lowest state found from ten collinear starts. The list's distances and energies, per Rh, are from rougher runs with fewer k-points, on the structure relaxed from parallel spins. With the two compared states relaxed and with the full k-points, the best other state lies 0.2 meV per Rh higher."]}}